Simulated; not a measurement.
{"formula": "HgTcO4Cl", "space_group": "C2/m", "property": "spin–orbit splittings at the band edges", "method": {"name": "r²SCAN with spin–orbit coupling", "program": "dft", "known_error": "In our tests on 11 semiconductors with no atom heavier than tellurium, r²SCAN's split-off energies were typically 5% under the measured ones (in Carrier and Wei, arXiv:cond-mat/0403409), while its gaps are usually too narrow, and its spin splittings have had only one test against measurement (Sakano et al., arXiv:1205.3005)."}, "notes": ["The bands, and so the gap, were made self-consistent with spin–orbit coupling, with no atom moved.", "The crystal has an inversion, which with time reversal keeps every level twofold, so no band's spins are split.", "Coordinates of k are in the reciprocal axes of the conventional cell.", "The remaining notes are on the crystal's structure and ground state.", "In a crystal of molecules, the gap in r²SCAN+rVV10 was typically 35 to 45% narrower than by G₀W₀ in our tests."], "structure": {"cell": {"a": 10.876, "b": 7.494, "c": 7.415, "beta": 119.59}, "sites": [["Hg", "4i", 0.2004, 0, 0.1318], ["Tc", "4i", 0.3813, 0, 0.7007], ["O", "4i", 0.354, 0, 0.4483], ["O", "4i", 0.4398, 0, 0.1341], ["O", "8j", 0.1948, 0.3152, 0.2638], ["Cl", "4i", 0.0422, 0, 0.7788]], "relaxed_in": "r²SCAN+rVV10", "starting_structure": "a calculated one from the Alexandria database"}, "values": {"r²SCAN_gap_without_the_coupling_eV": 2.85, "r²SCAN_gap_with_the_coupling_eV": 2.8, "valence_top_at": "Γ", "conduction_bottom_at": "near k = (1, 0, −0.42)", "valence_spin_splitting_meV": 0, "valence_spin_splitting_coefficient_α_eV_Å": 0, "conduction_spin_splitting_meV": 0, "conduction_spin_splitting_coefficient_α_eV_Å": 0}, "ground_state": {"method": "r²SCAN+rVV10", "program": "dft", "energy_above_hull_meV_per_atom": 4, "magnetic_order": "none"}, "notes_on_the_results": {"notes": ["Without the coupling, neither edge is a threefold level that lies clear of the other bands, so no split-off energy is given."]}, "run_times": {"this_property": ["r²SCAN single point, 2 runs (14 atoms): 10 s (36 k-points) and 21 s (144 k-points) on 4 vCPUs (Intel Xeon).", "r²SCAN single point with band energies (14 atoms, 36 k-points, bands at 75 k-points): 9 s on 16 vCPUs (Intel Xeon).", "r²SCAN single point with band energies, 2 runs (14 atoms, 36 k-points): 15 s (bands at 15 k-points) and 18 s (bands at 26 k-points) on 4 vCPUs (Intel Xeon).", "r²SCAN+SOC single point with band energies (14 atoms, 36 k-points, with a search for the band edges over many further k-points): 6 s on 16 vCPUs (AMD EPYC).", "Together these used 8.3 vCPU-minutes."]}}